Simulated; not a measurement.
{"series": "Defects on B's site in cubic BN, at a charge of +1, as scatterers of heat", "what_changes": "the guest", "about": "These values are gathered from the members' own records, and the series may have further members that aren't given here. A pair of members is compared in the methods that have both. The methods disagree on it if two put it in opposite orders, each by more than any stated margin, and it's otherwise too close to tell if one is within that margin. Signs are counted likewise. A percentage is null where the mean size is within the margin. Agreement between methods doesn't show that they're right.", "quantities": [{"quantity": "the thermal resistivity that 1e20 defects per cm³ add at 300 K, in m K/kW", "methods_and_checks": ["Each value is from VASP's force constants in that method, our T-matrix for one defect, and phono3py's Boltzmann equation, with our own sum over the three lowest branches. HSE06 and PBEsol take part of their force constants from r²SCAN, so the three aren't independent. Scattering by free carriers is left out, and for dopants that give them the measured added resistivity is typically four times r²SCAN's. For other impurities r²SCAN's is typically off by a factor of 1.6, either way. Both missed our pass mark of 1.5. Defects nearly always lower the conductivity, so the tally of signs says little here."], "members": [{"member": "C", "r²SCAN": 0.0823, "HSE06": 0.0746, "PBEsol": 0.0779}, {"member": "Na", "r²SCAN": 1.92, "HSE06": 1.81, "PBEsol": 1.94}, {"member": "Mg", "note": "It's rough in every method, for a reason that its own record gives.", "r²SCAN": 1.71, "HSE06": 1.66, "PBEsol": 1.66}, {"member": "Si", "r²SCAN": 0.818, "HSE06": 0.768, "PBEsol": 0.815}, {"member": "P", "r²SCAN": 1.07, "HSE06": 0.97, "PBEsol": 1.08}, {"member": "Ti", "r²SCAN": 2.02, "HSE06": 1.9, "PBEsol": 1.97}, {"member": "Cr", "r²SCAN": 1.7, "HSE06": 1.6, "PBEsol": 1.65}, {"member": "Fe", "r²SCAN": 1.6, "HSE06": 1.51, "PBEsol": 1.55}, {"member": "Zn", "note": "It's rough in every method, for a reason that its own record gives.", "r²SCAN": 2.17, "HSE06": 2.03, "PBEsol": 2.12}, {"member": "Ge", "r²SCAN": 1.76, "HSE06": 1.66, "PBEsol": 1.7}, {"member": "As", "r²SCAN": 2.22, "HSE06": 2.04, "PBEsol": 2.16}, {"member": "Zr", "r²SCAN": 2.57, "HSE06": 2.41, "PBEsol": 2.44}, {"member": "Mo", "r²SCAN": 2.03, "HSE06": 1.9, "PBEsol": 1.94}, {"member": "Ru", "r²SCAN": 1.75, "HSE06": 1.66, "PBEsol": 1.67}, {"member": "Sn", "r²SCAN": 2.16, "HSE06": 2.03, "PBEsol": 2.05}, {"member": "Sb", "r²SCAN": 2.7, "HSE06": 2.48, "PBEsol": 2.71}, {"member": "Hf", "r²SCAN": 2.73, "HSE06": 2.56, "PBEsol": 2.58}, {"member": "W", "r²SCAN": 2.32, "HSE06": 2.16, "PBEsol": 2.18}], "agreement": {"all methods": {"on_each_member's_sign": {"agree": 18, "disagree": 0}, "on_each_pair's_order": {"agree": 146, "disagree": 2, "too_close_to_tell": 5}}, "HSE06 against r²SCAN": {"on_each_member's_sign": {"agree": 18, "disagree": 0}, "on_each_pair's_order": {"agree": 148, "disagree": 0, "too_close_to_tell": 5}, "mean_difference": -0.117, "mean_absolute_difference_as_percent_of_the_mean_size": 6.3, "mean_absolute_difference_in_changes_between_members_as_percent_of_their_mean_size": 8.1}, "PBEsol against r²SCAN": {"on_each_member's_sign": {"agree": 18, "disagree": 0}, "on_each_pair's_order": {"agree": 150, "disagree": 2, "too_close_to_tell": 1}, "mean_difference": -0.0576, "mean_absolute_difference_as_percent_of_the_mean_size": 3.4, "mean_absolute_difference_in_changes_between_members_as_percent_of_their_mean_size": 8.2}}}, {"quantity": "the fall in the conductivity, as a mean over directions, at 300 K with 1e20 defects per cm³, in per cent", "methods_and_checks": ["Each value is from VASP's force constants in that method, our T-matrix for one defect, and phono3py's Boltzmann equation, with our own sum over the three lowest branches. HSE06 and PBEsol take part of their force constants from r²SCAN, so the three aren't independent. Scattering by free carriers is left out, and for dopants that give them the measured added resistivity is typically four times r²SCAN's. For other impurities r²SCAN's is typically off by a factor of 1.6, either way. Both missed our pass mark of 1.5. Defects nearly always lower the conductivity, so the tally of signs says little here."], "members": [{"member": "C", "r²SCAN": 6.1, "HSE06": 6.2, "PBEsol": 6.2}, {"member": "Na", "r²SCAN": 60.2, "HSE06": 61.4, "PBEsol": 62.1}, {"member": "Mg", "note": "It's rough in every method, for a reason that its own record gives.", "r²SCAN": 57.5, "HSE06": 59.3, "PBEsol": 58.3}, {"member": "Si", "r²SCAN": 39.2, "HSE06": 40.3, "PBEsol": 40.8}, {"member": "P", "r²SCAN": 45.7, "HSE06": 46.0, "PBEsol": 47.6}, {"member": "Ti", "r²SCAN": 61.5, "HSE06": 62.6, "PBEsol": 62.5}, {"member": "Cr", "r²SCAN": 57.2, "HSE06": 58.4, "PBEsol": 58.3}, {"member": "Fe", "r²SCAN": 55.8, "HSE06": 57.0, "PBEsol": 56.7}, {"member": "Zn", "note": "It's rough in every method, for a reason that its own record gives.", "r²SCAN": 63.1, "HSE06": 64.0, "PBEsol": 64.1}, {"member": "Ge", "r²SCAN": 58.1, "HSE06": 59.3, "PBEsol": 58.9}, {"member": "As", "r²SCAN": 63.7, "HSE06": 64.2, "PBEsol": 64.5}, {"member": "Zr", "r²SCAN": 66.9, "HSE06": 67.9, "PBEsol": 67.3}, {"member": "Mo", "r²SCAN": 61.5, "HSE06": 62.5, "PBEsol": 62.0}, {"member": "Ru", "r²SCAN": 58.0, "HSE06": 59.3, "PBEsol": 58.5}, {"member": "Sn", "r²SCAN": 63.0, "HSE06": 64.0, "PBEsol": 63.4}, {"member": "Sb", "r²SCAN": 68.0, "HSE06": 68.5, "PBEsol": 69.6}, {"member": "Hf", "r²SCAN": 68.3, "HSE06": 69.3, "PBEsol": 68.5}, {"member": "W", "r²SCAN": 64.7, "HSE06": 65.5, "PBEsol": 64.8}], "agreement": {"margin": 1.0, "all methods": {"on_each_member's_sign": {"agree": 18, "disagree": 0}, "on_each_pair's_order": {"agree": 136, "disagree": 0, "too_close_to_tell": 17}}, "HSE06 against r²SCAN": {"on_each_member's_sign": {"agree": 18, "disagree": 0}, "on_each_pair's_order": {"agree": 140, "disagree": 0, "too_close_to_tell": 13}, "mean_difference": 0.956, "mean_absolute_difference_as_percent_of_the_mean_size": 1.7, "mean_absolute_difference_in_changes_between_members_as_percent_of_their_mean_size": 3.4}, "PBEsol against r²SCAN": {"on_each_member's_sign": {"agree": 18, "disagree": 0}, "on_each_pair's_order": {"agree": 137, "disagree": 0, "too_close_to_tell": 16}, "mean_difference": 0.867, "mean_absolute_difference_as_percent_of_the_mean_size": 1.5, "mean_absolute_difference_in_changes_between_members_as_percent_of_their_mean_size": 5.1}}}, {"quantity": "the guest's mean stiffness against being moved alone, as a change in per cent from that of the atom that it replaces", "methods_and_checks": ["Each value is from VASP's force constants in that method, our T-matrix for one defect, and phono3py's Boltzmann equation, with our own sum over the three lowest branches. HSE06 and PBEsol take part of their force constants from r²SCAN, so the three aren't independent. Scattering by free carriers is left out, and for dopants that give them the measured added resistivity is typically four times r²SCAN's. For other impurities r²SCAN's is typically off by a factor of 1.6, either way. Both missed our pass mark of 1.5."], "members": [{"member": "C", "r²SCAN": 20.0, "HSE06": 23.0, "PBEsol": 19.0}, {"member": "Na", "r²SCAN": -46.0, "HSE06": -50.0, "PBEsol": -48.0}, {"member": "Mg", "note": "It's rough in every method, for a reason that its own record gives.", "r²SCAN": -20.0, "HSE06": -26.0, "PBEsol": -22.0}, {"member": "Si", "r²SCAN": 47.0, "HSE06": 42.0, "PBEsol": 42.0}, {"member": "P", "r²SCAN": 43.0, "HSE06": 41.0, "PBEsol": 37.0}, {"member": "Ti", "r²SCAN": 22.0, "HSE06": 16.0, "PBEsol": 17.0}, {"member": "Cr", "r²SCAN": 15.0, "HSE06": 12.0, "PBEsol": 9.0}, {"member": "Fe", "r²SCAN": 26.0, "HSE06": 25.0, "PBEsol": 18.0}, {"member": "Zn", "note": "It's rough in every method, for a reason that its own record gives.", "r²SCAN": -18.0, "HSE06": -25.0, "PBEsol": -20.0}, {"member": "Ge", "r²SCAN": 47.0, "HSE06": 43.0, "PBEsol": 41.0}, {"member": "As", "r²SCAN": 28.0, "HSE06": 28.0, "PBEsol": 22.0}, {"member": "Zr", "r²SCAN": 26.0, "HSE06": 21.0, "PBEsol": 22.0}, {"member": "Mo", "r²SCAN": 15.0, "HSE06": 9.0, "PBEsol": 7.0}, {"member": "Ru", "r²SCAN": 15.0, "HSE06": 14.0, "PBEsol": 10.0}, {"member": "Sn", "r²SCAN": 43.0, "HSE06": 39.0, "PBEsol": 38.0}, {"member": "Sb", "r²SCAN": 42.0, "HSE06": 41.0, "PBEsol": 33.0}, {"member": "Hf", "r²SCAN": 41.0, "HSE06": 36.0, "PBEsol": 38.0}, {"member": "W", "r²SCAN": 33.0, "HSE06": 26.0, "PBEsol": 23.0}], "agreement": {"margin": 2.0, "all methods": {"on_each_member's_sign": {"agree": 18, "disagree": 0}, "on_each_pair's_order": {"agree": 127, "disagree": 2, "too_close_to_tell": 24}}, "HSE06 against r²SCAN": {"on_each_member's_sign": {"agree": 18, "disagree": 0}, "on_each_pair's_order": {"agree": 129, "disagree": 0, "too_close_to_tell": 24}, "mean_difference": -3.56, "mean_absolute_difference_as_percent_of_the_mean_size": 12.8, "mean_absolute_difference_in_changes_between_members_as_percent_of_their_mean_size": 11.3}, "PBEsol against r²SCAN": {"on_each_member's_sign": {"agree": 18, "disagree": 0}, "on_each_pair's_order": {"agree": 134, "disagree": 0, "too_close_to_tell": 19}, "mean_difference": -5.17, "mean_absolute_difference_as_percent_of_the_mean_size": 17.0, "mean_absolute_difference_in_changes_between_members_as_percent_of_their_mean_size": 10.8}}}]}